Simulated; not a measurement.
{"formula": "CdGaSbS", "space_group": "R3m", "property": "effective masses", "method": {"name": "r²SCAN+rVV10 without spin–orbit coupling or phonons, as the bare bands' conductivity masses, averaged over each edge's carriers at 300 K", "program": "The DFT code and BoltzTraP2 26.3.1", "known_error": "In our tests against HSE06 with spin–orbit coupling, r²SCAN's mean masses were 8% off for the electrons of 12 semiconductors and 13% off for the holes of nine, which were mostly too light."}, "notes": ["A carrier's mass is the harmonic mean over directions.", "The distance to the next band is the least at one k-point, among the states within 0.1 eV of the edge.", "A density-of-states mass gives the effective density of states at 300 K, and can lie under the conductivity mass where a band isn't parabolic.", "Spin–orbit coupling on its heavy atoms can change the masses markedly.", "Spin–orbit coupling splits a degenerate valence top, and can make the holes' density-of-states mass lighter.", "The remaining notes are on the crystal's structure and ground state.", "Without spin–orbit coupling, a narrow gap in r²SCAN+rVV10 of a compound of Sb, Te, Hg or Tl can be too wide as well as too narrow.", "With spin–orbit coupling a gap in r²SCAN+rVV10 is usually too narrow, so it needn't be nearer the real one than the gap without."], "structure": {"cell": {"a": 4.238, "c": 20.653}, "sites": [["Cd", "3a", 0, 0, 0], ["Ga", "3a", 0, 0, 0.489], ["Sb", "3a", 0, 0, 0.8655], ["S", "3a", 0, 0, 0.3762]], "relaxed_in": "r²SCAN+rVV10", "starting_structure": "a calculated one, made by putting other elements into a structure from the Materials Project or the Crystallography Open Database and relaxing it with the learned potential PET-OMat"}, "values": {"electron_mass_mₑ": 0.13, "electron_masses_by_direction_mₑ": {"in the ab plane": 0.14, "along c": 0.11}, "electron_density_of_states_mass_mₑ": 0.12, "effective_density_of_conduction_states_at_300_K_per_cm3": 1e+18, "conduction_bottom_at": "Γ", "distance_to_the_next_conduction_band_eV": 0.92, "hole_mass_mₑ": 0.35, "hole_masses_by_direction_mₑ": {"in the ab plane": 0.24, "along c": 2.1}, "hole_density_of_states_mass_mₑ": 0.85, "effective_density_of_valence_states_at_300_K_per_cm3": 2e+19, "valence_top_at": "Γ", "distance_to_the_next_valence_band_eV": 0.0}, "ground_state": {"method": "r²SCAN+rVV10", "program": "dft", "energy_above_hull_meV_per_atom": 14, "magnetic_order": "none"}, "notes_on_the_results": {"notes": ["Two bands meet at the valence top."]}, "run_times": {"this_property": ["r²SCAN+rVV10 single point with band energies, 6 runs (4 atoms, 242 k-points): from 13 s (bands at 58 k-points) to 27 s (bands at 248 k-points) on 4 vCPUs, summing to 1.7 min.", "BoltzTraP2, band interpolation and Boltzmann transport (4 atoms, 3 bands, 546 irreducible k-points): 22 s on 4 vCPUs (Intel Xeon).", "Together these used 8.4 vCPU-minutes."]}}